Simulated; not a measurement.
{"formula": "CsTi3Bi5", "space_group": "P6/mmm", "property": "orbital make-up of the electronic states", "method": {"name": "r²SCAN+rVV10, with Löwdin's projections of the states", "program": "our DFT code", "known_error": "In our tests on 61 crystals, our DFT code and VASP agreed within 0.05 eV on a centre and 1 point on a share nine times in ten, but another choice of orbitals often changes a share by 10 to 60% of itself, and typically moves a centre by 0.1 eV, or by 0.3 for an early metal's d and 0.7 for a metal's p."}, "notes": ["Our DFT code projects the states on free atoms' orbitals, made orthogonal by Löwdin's method, and our own script averages over energy, so counts and shares are approximate.", "A shell's centre is the mean energy of the middle 80% of its filled states, over all its element's atoms, and its marks are the means around their 10% and 90% points. Its count includes its share of the bonds, so a formally empty shell has one too.", "Energies are from the Fermi level, and states are counted down to −17 eV. A shell may have gaps between its marks, so its centre is a mean and needn't be a level. Weight in a distant band can pull a mark far out, and the centre too.", "Densities of states are of both spins, and are converged to about 5%, except beside narrow peaks and in dips. Those at the Fermi level are averaged over about 0.1 eV, so beside a steep edge they take in its tail.", "The empty d shell of Cs isn't projected on, though those of Ca, Sr and Ba are. So the other atoms' figures take in part of that weight, and can read up to about a fifth higher than they would beside one of those three.", "The rest of the states lies in shells that aren't named, such as most elements' outer s, or in no orbital, as between the atoms. Most metals' empty p shells aren't projected on, so their neighbours' counts and shares take in part of that weight.", "These states are calculated without spin–orbit coupling, which would split Bi 6p and Cs 5p."], "values": {"filled_shells": {"Cs 5p": {"electrons_per_atom": 6.0, "centre_eV": -9.62, "lower_mark_eV": -9.8, "upper_mark_eV": -9.5}, "Ti 3d": {"electrons_per_atom": 3.0, "centre_eV": -1.28, "lower_mark_eV": -4.0, "upper_mark_eV": -0.3}, "Bi 6s": {"electrons_per_atom": 1.8, "centre_eV": -10.9, "lower_mark_eV": -12.0, "upper_mark_eV": -7.5}, "Bi 6p": {"electrons_per_atom": 3.5, "centre_eV": -2.54, "lower_mark_eV": -4.7, "upper_mark_eV": -0.8}}, "states_at_the_fermi_level_per_eV_per_atom": 0.51, "mean_states_per_eV_per_atom_in_ranges_from_the_fermi_level": {"−1.5 to 0 eV": 0.71, "−0.3 to 0 eV": 0.45, "0 to 0.3 eV": 0.5, "0 to 1.5 eV": 0.52}, "shares_at_the_fermi_level_percent": {"Ti 3d": 60, "Bi 6p": 33, "Bi 6s": 1, "the rest": 5}, "states_at_the_fermi_level_per_eV_per_atom_of_its_element": {"Ti 3d": 0.93, "Bi 6s": 0.011, "Bi 6p": 0.31}}, "structure": {"cell": {"a": 5.782, "c": 9.396}, "sites": [["Cs", "1a", 0, 0, 0], ["Ti", "3g", 0.5, 0, 0.5], ["Bi", "1b", 0, 0, 0.5], ["Bi", "4h", "1/3", "2/3", 0.2419]], "relaxed_in": "r²SCAN+rVV10", "starting_structure": "a calculated one from the Open Quantum Materials Database"}, "ground_state": {"method": "r²SCAN+rVV10", "program": "our DFT code", "energy_above_hull_meV_per_atom": 0, "magnetic_order": "none"}, "notes_on_the_results": {"notes": ["Within 1.5 eV of the Fermi level the density of states, per eV and atom and averaged over about 0.1 eV, is highest (1.58) at −0.50 eV. It stays above half of that from −0.72 to −0.33 eV. Within 1.5 eV of the Fermi level it is lowest (0.13) at +0.60 eV."]}, "run_times": {"this_property": ["Our DFT code, r²SCAN+rVV10 single point with density of states (9 atoms, 196 k-points, 1,183-point k-mesh for the density of states): 9 s on 16 vCPUs (AMD EPYC)."]}}